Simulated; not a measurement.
{"formula": "Ra2Ce2O5", "space_group": "Pbam", "property": "orbital make-up of the electronic states", "method": {"name": "r²SCAN+U (U = 1 eV on Ce), with Löwdin's projections of the states", "program": "dft", "known_error": "We haven't tested it with a U on an f shell, and without a U another choice of orbitals often changes a share by 10 to 60% of itself, and typically moves a centre by 0.1 eV, or by 0.3 for an early metal's d and 0.7 for a metal's p."}, "notes": ["The DFT code projects the states on free atoms' orbitals, made orthogonal by Löwdin's method, and our own script averages over energy, so counts and shares are approximate.", "A shell's centre is the mean energy of the middle 80% of its filled states, over all its element's atoms, and its marks are the means around their 10% and 90% points. Its count includes its share of the bonds, so a formally empty shell has one too.", "What a shell has below the lowest energy that is counted, as in the 2s bands of N, O and F, is left out, so its count can be short.", "Energies are from the valence-band top, and states are counted down to −12 eV. A shell may have gaps between its marks, so its centre is a mean and needn't be a level. Weight in a distant band can pull a mark far out, and the centre too.", "The U lowers the filled states of the shell that it acts on and raises the empty ones, so these figures depend on its size.", "The shares of the highest filled and the lowest empty state are means over any states that are degenerate with them. Those within 0.3 eV can differ, since a flatter band nearby can outweigh that state.", "The rest of the states lies in shells that aren't named, such as most elements' outer s, or in no orbital, as between the atoms. At the lowest empty state it is so large that the named shells are a poor description. Most metals' empty p shells aren't projected on, so their neighbours' counts and shares take in part of that weight.", "The empty d shell of Ra is projected on for the shares, and not for the counts.", "The d shells of Ra and Ce are wide enough to take in part of the neighbours' states, so their weight in the filled states can be too high.", "These states are calculated without spin–orbit coupling, which would split Ce 4f.", "The remaining notes are on the crystal's structure and ground state.", "Nearly all the compounds of Ra from which the hull is built are copies of like elements' compounds, so a missing competing phase is likelier than usual.", "In our tests on UO₂, CeO₂ and CeF₃, the gap in r²SCAN+U was about 1 to 3 eV too narrow (against the measured gaps in Chen and Kaltsoyannis, J. Phys. Chem. C 126, 11426, 2022; Lukens et al., Chemical Science, 2023; and Itoh et al., Journal of Luminescence, 2009).", "r²SCAN+U can choose the wrong magnetic order, or give one to a crystal that really has none."], "caution": "The crystal's structure or ground state is in some doubt; see the notes after the results.", "values": {"filled_shells": {"Ce 5d": {"electrons_per_atom": 1.4, "centre_eV": -4.37, "lower_mark_eV": -5.0, "upper_mark_eV": -3.1}, "Ce 4f": {"electrons_per_atom": 1.1, "centre_eV": -0.78, "lower_mark_eV": -3.9, "upper_mark_eV": -0.1}, "O 2p": {"electrons_per_atom": 4.9, "centre_eV": -3.87, "lower_mark_eV": -4.8, "upper_mark_eV": -3.1}}, "shares_within_0.3_eV_of_the_valence_band_top_percent": {"Ce 4f": 83, "Ra 6d": 5, "Ce 5d": 4, "O 2p": 2, "the rest": 6}, "shares_within_0.3_eV_of_the_conduction_band_bottom_percent": {"Ra 6d": 33, "Ce 4f": 23, "Ce 5d": 20, "O 2p": 5, "the rest": 20}, "shares_of_the_highest_filled_state_percent": {"Ce 4f": 87, "Ce 5d": 5, "O 2p": 2, "Ra 6d": 2, "the rest": 4}, "shares_of_the_lowest_empty_state_percent": {"Ce 4f": 38, "Ce 5d": 6, "Ra 6d": 5, "O 2p": 2, "the rest": 48}}, "structure": {"cell": {"a": 6.399, "b": 12.852, "c": 4.481}, "sites": [["Ra", "4g", 0.246, 0.11, 0], ["Ce", "4h", 0.2496, 0.3632, 0.5], ["O", "2b", 0, 0, 0.5], ["O", "4g", 0.1828, 0.4021, 0], ["O", "4h", 0.0856, 0.7104, 0.5]], "relaxed_in": "r²SCAN+U (U = 1 eV on Ce)", "starting_structure": "a guess, made by putting other elements into another crystal's structure, with its cell estimated from like compounds, by learned potentials and a fit to DFT's volumes"}, "ground_state": {"method": "r²SCAN+U", "program": "dft", "energy_above_hull_meV_per_atom": 44, "magnetic_order": "antiferromagnetic"}, "notes_on_the_results": {"notes": ["The remaining notes are on the crystal's structure and ground state.", "The electrons with a U may settle in several states, and this is the lowest that a search found in this cell."]}, "run_times": {"this_property": ["r²SCAN+U single point with density of states, 2 runs (18 atoms, 105 k-points, 585-point k-mesh for the density of states, spin-polarised): 8.4 to 8.9 min each on 16 vCPUs (Intel Xeon).", "Of these, the runs added for the analysis of the shells (methods run: r²SCAN+U) used 2.4 vCPU-hours.", "Of these, the runs added for the analysis of the band edges (methods run: r²SCAN+U) used 2.2 vCPU-hours.", "A calculation may also rest on runs that weren't added for it."]}}